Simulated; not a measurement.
{"formula": "BaBi4Cu3O12", "space_group": "Im-3", "property": "electric field gradients and quadrupole couplings", "method": {"name": "r²SCAN+U (U = 3 eV on Cu)", "program": "dft", "known_error": "In our tests on 74 crystals, none a known magnet or with a U, 83 quadrupole couplings lay typically 10% from the measured ones, but small ones can be far off, and in four salts with nearly degenerate d orbitals Fe's Mössbauer splittings were mostly 1.6 to 3 times too large."}, "notes": ["The gradients are for atoms at rest. Vzz is the tensor's principal value of largest size. A coupling is the size of eQVzz/h, for the isotope's tabulated quadrupole moment Q (Stone, IAEA, INDC(NDS)-0833, 2021, and for Bi arXiv:2503.19488). The gradients are calculated with harder PAW data than usual, which can change the gradients at elements other than Bi by about a tenth.", "Spin–orbit coupling is left out, which can move the gradients at and beside Bi. In our tests it moved some heavy elements' by next to nothing, and Bi's in Bi₂Se₃ by over half.", "The gradients are those of the magnetic state, whose order, uneven filling of the orbitals or slight distortion can give a site a gradient or an asymmetry that the structure's symmetry forbids. Where it makes a site's atoms differ, the largest is given. An NQR line leaves out the hyperfine field of that order, which would split it.", "The remaining notes are on the crystal's structure and ground state.", "r²SCAN+U can choose the wrong magnetic order, or give one to a crystal that really has none."], "caution": "Some of these results are doubtful; see the notes after them.", "values": {"sites": {"Ba": {"Vzz_1e21_V_per_m2": 0.0}, "Bi": {"Vzz_1e21_V_per_m2": -1.92, "asymmetry": 0.0, "Vzz_axis": "along ⟨111⟩", "isotope": "209Bi", "quadrupole_coupling_size_MHz": 19.6, "highest_NQR_line_MHz": 3.26}, "Cu": {"Vzz_1e21_V_per_m2": -7.42, "asymmetry": 0.29, "isotope": "63Cu", "quadrupole_coupling_size_MHz": 39.5, "highest_NQR_line_MHz": 20.0}, "O": {"Vzz_1e21_V_per_m2": -10.5, "asymmetry": 0.58, "isotope": "17O", "quadrupole_coupling_size_MHz": 6.49, "highest_NQR_line_MHz": 1.84}}}, "structure": {"cell": {"a": 8.152}, "sites": [["Ba", "2a", 0, 0, 0], ["Bi", "8c", 0.25, 0.25, 0.25], ["Cu", "6b", 0, 0.5, 0.5], ["O", "24g", 0, 0.1621, 0.32]], "relaxed_in": "r²SCAN+U (U = 3 eV on Cu)", "starting_structure": "a calculated one from the Alexandria database"}, "ground_state": {"method": "r²SCAN+U", "program": "dft", "energy_above_hull_meV_per_atom": 68, "magnetic_order": "antiferromagnetic"}, "notes_on_the_results": {"notes": ["Among the atoms of Bi, Vzz lies along 4 different directions.", "By Löwdin's projections, Bi's p orbital along the axis of Vzz holds 0.56 electrons, and the two across it 0.55 each on average. These counts move charge from anions to cations, so they compare only between sites with like neighbours, and to about 0.03 electron. In our tests an imbalance of under 0.2 electron followed the gradient poorly.", "At Cu and O, a coarser mesh of k-points may change the gradient by up to a quarter, or by 0.04 × 10²¹ V/m² where it is small.", "The remaining notes are on the crystal's structure and ground state.", "The electrons with a U may settle in several states, and this is the lowest that a search found in this cell.", "The crystal comes out as a metal with its U, which suits insulators: a U favours moments, and an order of charges or orbitals that would open a gap can be missed."]}, "run_times": {"this_property": ["r²SCAN+U single point with electric field gradients, 2 runs (40 atoms, spin-polarised, 800 eV cutoff): 57 s (5×5×5 k-mesh) and 1.7 min (250 k-points) on 16 vCPUs (AMD EPYC).", "r²SCAN+U single point (40 atoms, 6×6×6 k-mesh, spin-polarised): 58 s on 16 vCPUs (AMD EPYC).", "Together these used 58 vCPU-minutes."]}}